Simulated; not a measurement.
{"formula": "Sn3Se2S", "space_group": "Immm", "property": "band gap", "method": {"name": "HSE06, without phonons or spin–orbit coupling, but for the values that name the coupling", "program": "dft", "known_error": "In our tests HSE06 closed several narrow gaps, of up to 0.3 eV, and an optical one of 0.75 eV. A zero can also be false where the real crystal has a lower symmetry."}, "notes": ["The calculation keeps the crystal's symmetry, so it could miss a gap that needs orbitals or charges to order, or atoms to pair.", "The change that spin–orbit coupling makes to the gap is from HSE06 made self-consistent with it.", "A gap that the coupling opens usually lies between inverted bands.", "The remaining notes are on the crystal's structure and ground state.", "The ground state's two gaps alone don't show whether spin–orbit coupling has inverted the bands."], "caution": "The crystal's structure or ground state is in some doubt; see the notes after the results.", "values": {"band_gap_eV": 0.0, "band_gap_with_spin_orbit_eV": 0.18}, "structure": {"cell": {"a": 4.182, "b": 5.924, "c": 12.55}, "sites": [["Sn", "2a", 0, 0, 0], ["Sn", "4i", 0, 0, 0.3397], ["Se", "4j", 0.5, 0, 0.1688], ["S", "2d", 0.5, 0, 0.5]], "relaxed_in": "r²SCAN+rVV10", "starting_structure": "a calculated one from the Alexandria database"}, "ground_state": {"method": "r²SCAN+rVV10", "program": "dft", "energy_above_hull_meV_per_atom": 63, "band_gap_eV": 0.0, "band_gap_with_spin_orbit_eV": 0.18, "magnetic_order": "none"}, "notes_on_the_results": {"notes": ["The bands touch, cross or nearly do, so any gap is under 0.05 eV.", "The band edges aren't followed once the gap has closed, so how far the bands overlap or have crossed is unknown.", "The remaining notes are on the crystal's structure and ground state.", "The ground state's bands, in r²SCAN+rVV10, touch or overlap only slightly, and that functional can close a real gap."]}, "run_times": {"this_property": ["HSE06 single point with band energies, 4 runs (6 atoms, 135 k-points): from 18 s to 21 s (both of those: bands at 10 k-points) on 16 vCPUs (AMD EPYC), summing to 76 s.", "HSE06+SOC single point with band energies, 6 runs (6 atoms, 135 k-points): from 2.0 min (bands at 3 k-points) to 3.3 min (bands at 16 k-points) on 16 vCPUs (AMD EPYC), summing to 18 min.", "Together these used 5.0 vCPU-hours."]}}